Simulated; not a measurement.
{"series": "A molecule breaks one of a surface atom's bonds (the proton's relay: H₂O; the surface: α-cristobalite SiO₂(101) with 4.9 single silanols per nm²; the site: 1; the bond: to *O (a back bond); the atom's end groups: (OH); the atom's bonds to the solid: 3)", "what_changes": "the etchant", "about": "These values are gathered from the members' own records, and the series may have further members that aren't given here. A pair of members is compared in the methods that have both. The methods disagree on it if two put it in opposite orders, each by more than any stated margin, and it's otherwise too close to tell if one is within that margin. Signs are counted likewise. A percentage is null where the mean size is within the margin. Agreement between methods doesn't show that they're right.", "quantities": [{"quantity": "the barrier from the lowest earlier minimum on the surface to the saddle, in eV", "methods_and_checks": ["Plane-wave PAW DFT on slabs in the DFT code, with no zero-point terms. A learned potential proposed the structures, r²SCAN+rVV10 converged them, and any other method is a single point on those. Where 17 saddles from the same search were set against experiments, mostly for small molecules on silicon and metals, r²SCAN+rVV10's energy from the gas was off by 0.38 eV on average (70% of their mean size), and too low in 16. Against seven measured activation energies of eliminations from silanes, halodisilanes and germanes in the gas, r²SCAN+rVV10 with zero-point terms was off by 0.18 eV on average (8%), and missed our mark on the changes between like reactions (0.28 eV off, or about 100% of their mean size). On those molecules ωB97M-V (7%) and CCSD(T) (5%) met our marks. The highest step of one atom's removal didn't predict the measured activation energies of eight whole etches of Si and SiO₂, and missed our mark. Three of those, all by halogens or their atoms, had a stage for which no path to a stable product was found, and the other five were off by 0.8 eV on average (about 80%). RPBE has no dispersion term, so can put a state that dispersion binds, as it does a large adsorbed molecule, far too high. The methods' agreement is therefore also counted without it. A value “on a cluster” is a hybrid's on the slab, corrected to the named method on a cluster that is cut from it, and so isn't independent of that hybrid's."], "members": [{"member": "HF", "r²SCAN+rVV10": 1.2, "CCSD(T) on a cluster": 1.28, "HSE06-D3(BJ)": 1.32, "rev-vdW-DF2": 1.21, "RPBE": 1.35, "ωB97M-V": 1.2}, {"member": "H₂O", "note": "Its own record lists a doubt.", "r²SCAN+rVV10": 1.71, "CCSD(T) on a cluster": 1.88, "HSE06-D3(BJ)": 1.82, "rev-vdW-DF2": 1.68, "RPBE": 1.89, "ωB97M-V": 1.79}], "agreement": {"margin": 0.03, "all methods but CCSD(T) on a cluster and RPBE": {"on_each_member's_sign": {"agree": 2, "disagree": 0}, "on_each_pair's_order": {"agree": 1, "disagree": 0}}, "all methods": {"on_each_member's_sign": {"agree": 2, "disagree": 0}, "on_each_pair's_order": {"agree": 1, "disagree": 0}}, "HSE06-D3(BJ) against r²SCAN+rVV10": {"on_each_member's_sign": {"agree": 2, "disagree": 0}, "on_each_pair's_order": {"agree": 1, "disagree": 0}, "mean_difference": 0.115, "mean_absolute_difference_as_percent_of_the_mean_size": 7.9, "mean_absolute_difference_in_changes_between_members_as_percent_of_their_mean_size": 2.0}, "rev-vdW-DF2 against r²SCAN+rVV10": {"on_each_member's_sign": {"agree": 2, "disagree": 0}, "on_each_pair's_order": {"agree": 1, "disagree": 0}, "mean_difference": -0.01, "mean_absolute_difference_as_percent_of_the_mean_size": 1.4, "mean_absolute_difference_in_changes_between_members_as_percent_of_their_mean_size": 7.8}, "ωB97M-V against r²SCAN+rVV10": {"on_each_member's_sign": {"agree": 2, "disagree": 0}, "on_each_pair's_order": {"agree": 1, "disagree": 0}, "mean_difference": 0.04, "mean_absolute_difference_as_percent_of_the_mean_size": 2.7, "mean_absolute_difference_in_changes_between_members_as_percent_of_their_mean_size": 15.7}, "CCSD(T) on a cluster against r²SCAN+rVV10": {"on_each_member's_sign": {"agree": 2, "disagree": 0}, "on_each_pair's_order": {"agree": 1, "disagree": 0}, "mean_difference": 0.125, "mean_absolute_difference_as_percent_of_the_mean_size": 8.6, "mean_absolute_difference_in_changes_between_members_as_percent_of_their_mean_size": 17.6}, "RPBE against r²SCAN+rVV10": {"on_each_member's_sign": {"agree": 2, "disagree": 0}, "on_each_pair's_order": {"agree": 1, "disagree": 0}, "mean_difference": 0.165, "mean_absolute_difference_as_percent_of_the_mean_size": 11.3, "mean_absolute_difference_in_changes_between_members_as_percent_of_their_mean_size": 5.9}}}, {"quantity": "the largest rise on the whole way from the reactants to the products, any desorption included, in eV", "methods_and_checks": ["Plane-wave PAW DFT on slabs in the DFT code, with no zero-point terms. A learned potential proposed the structures, r²SCAN+rVV10 converged them, and any other method is a single point on those. Where 17 saddles from the same search were set against experiments, mostly for small molecules on silicon and metals, r²SCAN+rVV10's energy from the gas was off by 0.38 eV on average (70% of their mean size), and too low in 16. Against seven measured activation energies of eliminations from silanes, halodisilanes and germanes in the gas, r²SCAN+rVV10 with zero-point terms was off by 0.18 eV on average (8%), and missed our mark on the changes between like reactions (0.28 eV off, or about 100% of their mean size). On those molecules ωB97M-V (7%) and CCSD(T) (5%) met our marks. The highest step of one atom's removal didn't predict the measured activation energies of eight whole etches of Si and SiO₂, and missed our mark. Three of those, all by halogens or their atoms, had a stage for which no path to a stable product was found, and the other five were off by 0.8 eV on average (about 80%). RPBE has no dispersion term, so can put a state that dispersion binds, as it does a large adsorbed molecule, far too high. The methods' agreement is therefore also counted without it. A value “on a cluster” is a hybrid's on the slab, corrected to the named method on a cluster that is cut from it, and so isn't independent of that hybrid's."], "members": [{"member": "HF", "note": "It includes the relay's own desorption. In r²SCAN+rVV10 its surface after the step lies 0.44 eV above the lowest product found, so a better way to the gas may need up to that much less.", "r²SCAN+rVV10": 1.41, "CCSD(T) on a cluster": 1.28, "HSE06-D3(BJ)": 1.43, "rev-vdW-DF2": 1.47, "RPBE": 1.36, "ωB97M-V": 1.27}, {"member": "H₂O", "note": "Its own record lists a doubt. It includes the relay's own desorption. In r²SCAN+rVV10 its surface after the step lies 0.45 eV above the lowest product found, so a better way to the gas may need up to that much less.", "r²SCAN+rVV10": 1.85, "CCSD(T) on a cluster": 1.88, "HSE06-D3(BJ)": 1.84, "rev-vdW-DF2": 1.85, "RPBE": 1.89, "ωB97M-V": 1.79}], "agreement": {"margin": 0.03, "all methods but CCSD(T) on a cluster and RPBE": {"on_each_member's_sign": {"agree": 2, "disagree": 0}, "on_each_pair's_order": {"agree": 1, "disagree": 0}}, "all methods": {"on_each_member's_sign": {"agree": 2, "disagree": 0}, "on_each_pair's_order": {"agree": 1, "disagree": 0}}, "HSE06-D3(BJ) against r²SCAN+rVV10": {"on_each_member's_sign": {"agree": 2, "disagree": 0}, "on_each_pair's_order": {"agree": 1, "disagree": 0}, "mean_difference": 0.005, "mean_absolute_difference_as_percent_of_the_mean_size": 0.9, "mean_absolute_difference_in_changes_between_members_as_percent_of_their_mean_size": 6.8}, "rev-vdW-DF2 against r²SCAN+rVV10": {"on_each_member's_sign": {"agree": 2, "disagree": 0}, "on_each_pair's_order": {"agree": 1, "disagree": 0}, "mean_difference": 0.03, "mean_absolute_difference_as_percent_of_the_mean_size": 1.8, "mean_absolute_difference_in_changes_between_members_as_percent_of_their_mean_size": 13.6}, "ωB97M-V against r²SCAN+rVV10": {"on_each_member's_sign": {"agree": 2, "disagree": 0}, "on_each_pair's_order": {"agree": 1, "disagree": 0}, "mean_difference": -0.1, "mean_absolute_difference_as_percent_of_the_mean_size": 6.1, "mean_absolute_difference_in_changes_between_members_as_percent_of_their_mean_size": 18.2}, "CCSD(T) on a cluster against r²SCAN+rVV10": {"on_each_member's_sign": {"agree": 2, "disagree": 0}, "on_each_pair's_order": {"agree": 1, "disagree": 0}, "mean_difference": -0.05, "mean_absolute_difference_as_percent_of_the_mean_size": 4.9, "mean_absolute_difference_in_changes_between_members_as_percent_of_their_mean_size": 36.4}, "RPBE against r²SCAN+rVV10": {"on_each_member's_sign": {"agree": 2, "disagree": 0}, "on_each_pair's_order": {"agree": 1, "disagree": 0}, "mean_difference": -0.005, "mean_absolute_difference_as_percent_of_the_mean_size": 2.8, "mean_absolute_difference_in_changes_between_members_as_percent_of_their_mean_size": 20.5}}}, {"quantity": "the saddle's energy from the gas, in eV", "methods_and_checks": ["Plane-wave PAW DFT on slabs in the DFT code, with no zero-point terms. A learned potential proposed the structures, r²SCAN+rVV10 converged them, and any other method is a single point on those. Where 17 saddles from the same search were set against experiments, mostly for small molecules on silicon and metals, r²SCAN+rVV10's energy from the gas was off by 0.38 eV on average (70% of their mean size), and too low in 16. Against seven measured activation energies of eliminations from silanes, halodisilanes and germanes in the gas, r²SCAN+rVV10 with zero-point terms was off by 0.18 eV on average (8%), and missed our mark on the changes between like reactions (0.28 eV off, or about 100% of their mean size). On those molecules ωB97M-V (7%) and CCSD(T) (5%) met our marks. The highest step of one atom's removal didn't predict the measured activation energies of eight whole etches of Si and SiO₂, and missed our mark. Three of those, all by halogens or their atoms, had a stage for which no path to a stable product was found, and the other five were off by 0.8 eV on average (about 80%). RPBE has no dispersion term, so can put a state that dispersion binds, as it does a large adsorbed molecule, far too high. The methods' agreement is therefore also counted without it. A value “on a cluster” is a hybrid's on the slab, corrected to the named method on a cluster that is cut from it, and so isn't independent of that hybrid's."], "members": [{"member": "HF", "r²SCAN+rVV10": -0.28, "CCSD(T) on a cluster": 0.08, "HSE06-D3(BJ)": -0.06, "rev-vdW-DF2": -0.16, "RPBE": 0.65, "ωB97M-V": -0.05}, {"member": "H₂O", "note": "Its own record lists a doubt.", "r²SCAN+rVV10": 0.17, "CCSD(T) on a cluster": 0.53, "HSE06-D3(BJ)": 0.35, "rev-vdW-DF2": 0.26, "RPBE": 1.16, "ωB97M-V": 0.42}], "agreement": {"margin": 0.03, "all methods but CCSD(T) on a cluster and RPBE": {"on_each_member's_sign": {"agree": 2, "disagree": 0}, "on_each_pair's_order": {"agree": 1, "disagree": 0}}, "all methods": {"on_each_member's_sign": {"agree": 1, "disagree": 1}, "on_each_pair's_order": {"agree": 1, "disagree": 0}}, "HSE06-D3(BJ) against r²SCAN+rVV10": {"on_each_member's_sign": {"agree": 2, "disagree": 0}, "on_each_pair's_order": {"agree": 1, "disagree": 0}, "mean_difference": 0.2, "mean_absolute_difference_as_percent_of_the_mean_size": 88.9, "mean_absolute_difference_in_changes_between_members_as_percent_of_their_mean_size": 8.9}, "rev-vdW-DF2 against r²SCAN+rVV10": {"on_each_member's_sign": {"agree": 2, "disagree": 0}, "on_each_pair's_order": {"agree": 1, "disagree": 0}, "mean_difference": 0.105, "mean_absolute_difference_as_percent_of_the_mean_size": 46.7, "mean_absolute_difference_in_changes_between_members_as_percent_of_their_mean_size": 6.7}, "ωB97M-V against r²SCAN+rVV10": {"on_each_member's_sign": {"agree": 2, "disagree": 0}, "on_each_pair's_order": {"agree": 1, "disagree": 0}, "mean_difference": 0.24, "mean_absolute_difference_as_percent_of_the_mean_size": 106.7, "mean_absolute_difference_in_changes_between_members_as_percent_of_their_mean_size": 4.4}, "CCSD(T) on a cluster against r²SCAN+rVV10": {"on_each_member's_sign": {"agree": 1, "disagree": 1}, "on_each_pair's_order": {"agree": 1, "disagree": 0}, "mean_difference": 0.36, "mean_absolute_difference_as_percent_of_the_mean_size": 160.0, "mean_absolute_difference_in_changes_between_members_as_percent_of_their_mean_size": 0.0}, "RPBE against r²SCAN+rVV10": {"on_each_member's_sign": {"agree": 1, "disagree": 1}, "on_each_pair's_order": {"agree": 1, "disagree": 0}, "mean_difference": 0.96, "mean_absolute_difference_as_percent_of_the_mean_size": 426.7, "mean_absolute_difference_in_changes_between_members_as_percent_of_their_mean_size": 13.3}}}, {"quantity": "the adsorption energy, in eV", "methods_and_checks": ["Plane-wave PAW DFT on slabs in the DFT code, with no zero-point terms. A learned potential proposed the structures, r²SCAN+rVV10 converged them, and any other method is a single point on those. Where 17 saddles from the same search were set against experiments, mostly for small molecules on silicon and metals, r²SCAN+rVV10's energy from the gas was off by 0.38 eV on average (70% of their mean size), and too low in 16. Against seven measured activation energies of eliminations from silanes, halodisilanes and germanes in the gas, r²SCAN+rVV10 with zero-point terms was off by 0.18 eV on average (8%), and missed our mark on the changes between like reactions (0.28 eV off, or about 100% of their mean size). On those molecules ωB97M-V (7%) and CCSD(T) (5%) met our marks. The highest step of one atom's removal didn't predict the measured activation energies of eight whole etches of Si and SiO₂, and missed our mark. Three of those, all by halogens or their atoms, had a stage for which no path to a stable product was found, and the other five were off by 0.8 eV on average (about 80%). RPBE has no dispersion term, so can put a state that dispersion binds, as it does a large adsorbed molecule, far too high. The methods' agreement is therefore also counted without it. A value “on a cluster” is a hybrid's on the slab, corrected to the named method on a cluster that is cut from it, and so isn't independent of that hybrid's."], "members": [{"member": "HF", "r²SCAN+rVV10": -1.48, "CCSD(T) on a cluster": -1.2, "HSE06-D3(BJ)": -1.38, "rev-vdW-DF2": -1.37, "RPBE": -0.71, "ωB97M-V": -1.25}, {"member": "H₂O", "note": "Its own record lists a doubt.", "r²SCAN+rVV10": -1.55, "CCSD(T) on a cluster": -1.35, "HSE06-D3(BJ)": -1.46, "rev-vdW-DF2": -1.42, "RPBE": -0.73, "ωB97M-V": -1.38}], "agreement": {"margin": 0.03, "all methods but CCSD(T) on a cluster and RPBE": {"on_each_member's_sign": {"agree": 2, "disagree": 0}, "on_each_pair's_order": {"agree": 1, "disagree": 0}}, "all methods": {"on_each_member's_sign": {"agree": 2, "disagree": 0}, "on_each_pair's_order": {"agree": 0, "disagree": 0, "too_close_to_tell": 1}}, "HSE06-D3(BJ) against r²SCAN+rVV10": {"on_each_member's_sign": {"agree": 2, "disagree": 0}, "on_each_pair's_order": {"agree": 1, "disagree": 0}, "mean_difference": 0.095, "mean_absolute_difference_as_percent_of_the_mean_size": 6.3, "mean_absolute_difference_in_changes_between_members_as_percent_of_their_mean_size": 14.3}, "rev-vdW-DF2 against r²SCAN+rVV10": {"on_each_member's_sign": {"agree": 2, "disagree": 0}, "on_each_pair's_order": {"agree": 1, "disagree": 0}, "mean_difference": 0.12, "mean_absolute_difference_as_percent_of_the_mean_size": 7.9, "mean_absolute_difference_in_changes_between_members_as_percent_of_their_mean_size": 28.6}, "ωB97M-V against r²SCAN+rVV10": {"on_each_member's_sign": {"agree": 2, "disagree": 0}, "on_each_pair's_order": {"agree": 1, "disagree": 0}, "mean_difference": 0.2, "mean_absolute_difference_as_percent_of_the_mean_size": 13.2, "mean_absolute_difference_in_changes_between_members_as_percent_of_their_mean_size": 85.7}, "CCSD(T) on a cluster against r²SCAN+rVV10": {"on_each_member's_sign": {"agree": 2, "disagree": 0}, "on_each_pair's_order": {"agree": 1, "disagree": 0}, "mean_difference": 0.24, "mean_absolute_difference_as_percent_of_the_mean_size": 15.8, "mean_absolute_difference_in_changes_between_members_as_percent_of_their_mean_size": 114.3}, "RPBE against r²SCAN+rVV10": {"on_each_member's_sign": {"agree": 2, "disagree": 0}, "on_each_pair's_order": {"agree": 0, "disagree": 0, "too_close_to_tell": 1}, "mean_difference": 0.795, "mean_absolute_difference_as_percent_of_the_mean_size": 52.5, "mean_absolute_difference_in_changes_between_members_as_percent_of_their_mean_size": 71.4}}}, {"quantity": "the reaction energy, in eV", "methods_and_checks": ["Plane-wave PAW DFT on slabs in the DFT code, with no zero-point terms. A learned potential proposed the structures, r²SCAN+rVV10 converged them, and any other method is a single point on those. Where 17 saddles from the same search were set against experiments, mostly for small molecules on silicon and metals, r²SCAN+rVV10's energy from the gas was off by 0.38 eV on average (70% of their mean size), and too low in 16. Against seven measured activation energies of eliminations from silanes, halodisilanes and germanes in the gas, r²SCAN+rVV10 with zero-point terms was off by 0.18 eV on average (8%), and missed our mark on the changes between like reactions (0.28 eV off, or about 100% of their mean size). On those molecules ωB97M-V (7%) and CCSD(T) (5%) met our marks. The highest step of one atom's removal didn't predict the measured activation energies of eight whole etches of Si and SiO₂, and missed our mark. Three of those, all by halogens or their atoms, had a stage for which no path to a stable product was found, and the other five were off by 0.8 eV on average (about 80%). RPBE has no dispersion term, so can put a state that dispersion binds, as it does a large adsorbed molecule, far too high. The methods' agreement is therefore also counted without it. A value “on a cluster” is a hybrid's on the slab, corrected to the named method on a cluster that is cut from it, and so isn't independent of that hybrid's."], "members": [{"member": "HF", "note": "It's to the lowest product found, which is at another bond or site than the path. The path's own is -0.08 eV in r²SCAN+rVV10.", "r²SCAN+rVV10": -0.52, "CCSD(T) on a cluster": -0.41, "HSE06-D3(BJ)": -0.38, "rev-vdW-DF2": -0.4, "RPBE": -0.12, "ωB97M-V": -0.46}, {"member": "H₂O", "note": "Its own record lists a doubt. It's to the lowest product found, which is at another bond or site than the path. The path's own is +0.30 eV in r²SCAN+rVV10.", "r²SCAN+rVV10": -0.16, "CCSD(T) on a cluster": -0.05, "HSE06-D3(BJ)": -0.05, "rev-vdW-DF2": -0.06, "RPBE": 0.31, "ωB97M-V": -0.12}], "agreement": {"margin": 0.03, "all methods but CCSD(T) on a cluster and RPBE": {"on_each_member's_sign": {"agree": 2, "disagree": 0}, "on_each_pair's_order": {"agree": 1, "disagree": 0}}, "all methods": {"on_each_member's_sign": {"agree": 1, "disagree": 1}, "on_each_pair's_order": {"agree": 1, "disagree": 0}}, "HSE06-D3(BJ) against r²SCAN+rVV10": {"on_each_member's_sign": {"agree": 2, "disagree": 0}, "on_each_pair's_order": {"agree": 1, "disagree": 0}, "mean_difference": 0.125, "mean_absolute_difference_as_percent_of_the_mean_size": 36.8, "mean_absolute_difference_in_changes_between_members_as_percent_of_their_mean_size": 8.3}, "rev-vdW-DF2 against r²SCAN+rVV10": {"on_each_member's_sign": {"agree": 2, "disagree": 0}, "on_each_pair's_order": {"agree": 1, "disagree": 0}, "mean_difference": 0.11, "mean_absolute_difference_as_percent_of_the_mean_size": 32.4, "mean_absolute_difference_in_changes_between_members_as_percent_of_their_mean_size": 5.6}, "ωB97M-V against r²SCAN+rVV10": {"on_each_member's_sign": {"agree": 2, "disagree": 0}, "on_each_pair's_order": {"agree": 1, "disagree": 0}, "mean_difference": 0.05, "mean_absolute_difference_as_percent_of_the_mean_size": 14.7, "mean_absolute_difference_in_changes_between_members_as_percent_of_their_mean_size": 5.6}, "CCSD(T) on a cluster against r²SCAN+rVV10": {"on_each_member's_sign": {"agree": 2, "disagree": 0}, "on_each_pair's_order": {"agree": 1, "disagree": 0}, "mean_difference": 0.11, "mean_absolute_difference_as_percent_of_the_mean_size": 32.4, "mean_absolute_difference_in_changes_between_members_as_percent_of_their_mean_size": 0.0}, "RPBE against r²SCAN+rVV10": {"on_each_member's_sign": {"agree": 1, "disagree": 1}, "on_each_pair's_order": {"agree": 1, "disagree": 0}, "mean_difference": 0.435, "mean_absolute_difference_as_percent_of_the_mean_size": 127.9, "mean_absolute_difference_in_changes_between_members_as_percent_of_their_mean_size": 19.4}}}]}